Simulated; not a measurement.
{"formula": "Ag6CuF8", "space_group": "C2/m", "property": "band gap and magnetic moments under pressure", "method": {"name": "r²SCAN, from cells of slightly less and more volume with the shape and atoms relaxed, at 0 K", "program": "dft", "known_error": "In our tests of r²SCAN on nine mostly stiff crystals without moments, the gap's dE/d ln V was on average 1.0 eV from the measured one and its dE/dP 7 meV per GPa, though a soft crystal's error per GPa can be many times that, and those tests say nothing of a magnet's slopes."}, "notes": ["The remaining notes are on the crystal's structure and ground state.", "r²SCAN can choose the wrong magnetic order, or give one to a crystal that really has none."], "caution": "Some of these results are doubtful; see the notes after them.", "structure": {"cell": {"a": 6.791, "b": 12.342, "c": 5.088, "beta": 93.37}, "sites": [["Ag", "4i", 0.3993, 0, 0.7382], ["Ag", "8j", 0.193, 0.2044, 0.2527], ["Cu", "2a", 0, 0, 0], ["F", "4h", 0, 0.3383, 0.5], ["F", "4i", 0.2324, 0, 0.2216], ["F", "8j", 0.1309, 0.1261, 0.7903]], "relaxed_in": "r²SCAN", "starting_structure": "a calculated one from the Alexandria database"}, "values": {"gap_slope_with_pressure_meV_per_GPa": -22.1, "gap_slope_with_log_volume_eV": 1.0, "least_direct_gap_slope_with_log_volume_eV": 0.3, "log_moment_slope_with_log_volume": -0.03, "hydrostatic_bulk_modulus_GPa": 45.3}, "ground_state": {"method": "r²SCAN", "program": "dft", "energy_above_hull_meV_per_atom": 50, "band_gap_eV": 0.31, "magnetic_order": "ferromagnetic", "kind_of_order_is_decided_in_this_method": false}, "notes_on_the_results": {"notes": ["With 1% less and more volume (steps of 0.01 in ln V), and the shape and atoms relaxed, in the same magnetic order, the pressure changes by +0.49 and −0.42 GPa, which is a bulk modulus of 45.3 GPa. Each 1% of volume changes a by −0.27%, b by 0.05% and c by 1.26%, and the angles too.", "The r²SCAN gap changes by −12 meV when squeezed and by +8 meV when stretched, so dE/d ln V is 1.00 eV and dE/dP is −22.1 meV per GPa.", "The least direct gap changes by −4 meV when squeezed and by +2 meV when stretched, so its dE/d ln V is 0.30 eV and its dE/dP is −6.6 meV per GPa.", "The integral of the spin density's size, which is 0.07 μB per atom, changes by +0.03% when squeezed and by −0.03% when stretched, so d ln m/d ln V is −0.03. The net moment doesn't change.", "Its elastic constants didn't settle whether the structure is mechanically stable, and these results are for it with its symmetry kept.", "A slope of under 1 eV in the volume is within the method's error, so even its sign is unsure.", "The remaining notes are on the crystal's structure and ground state.", "The crystal's relaxation began in space group P-31m with 15 atoms in the primitive cell, and didn't keep that symmetry.", "The magnetic order is undecided, since the lowest states are too close to rank with confidence.", "Without a U, the gap in r²SCAN of a compound with moments on an open d shell can be several times too narrow."]}, "run_times": {"this_property": ["r²SCAN relaxation in a fixed cell, 9 runs (15 atoms, 192 k-points, spin-polarised): from 21 s (1 step) to 56 s (5 steps) on 16 vCPUs (AMD EPYC), summing to 5.9 min.", "r²SCAN single point with band energies, 3 runs (15 atoms, 192 k-points, bands at 61 k-points, spin-polarised): 21 to 23 s each on 16 vCPUs (AMD EPYC), summing to 66 s.", "Together these used 1.9 vCPU-hours."]}}